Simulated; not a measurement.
{"formula": "CrTaO5", "space_group": "Pnma", "property": "electric field gradients and quadrupole couplings", "method": {"name": "r²SCAN+U (U = 1 eV on Cr)", "program": "dft", "known_error": "In our tests on 74 crystals, none a known magnet or with a U, 83 quadrupole couplings lay typically 10% from the measured ones, but small ones can be far off, and in four salts with nearly degenerate d orbitals Fe's Mössbauer splittings were mostly 1.6 to 3 times too large."}, "notes": ["The gradients are for atoms at rest. Vzz is the tensor's principal value of largest size. A coupling is the size of eQVzz/h, for the isotope's tabulated quadrupole moment Q (Stone, IAEA, INDC(NDS)-0833, 2021). A site's number counts its element's sites in the structure's order.", "Spin–orbit coupling is left out, which can move the gradients at and beside Ta. In our tests it moved some heavy elements' by next to nothing, and Bi's in Bi₂Se₃ by over half.", "The gradients are those of the magnetic state, whose order, uneven filling of the orbitals or slight distortion can give a site a gradient or an asymmetry that the structure's symmetry forbids. Where it makes a site's atoms differ, the largest is given. An NQR line leaves out the hyperfine field of that order, which would split it.", "The remaining notes are on the crystal's structure and ground state.", "r²SCAN+U can choose the wrong magnetic order, or give one to a crystal that really has none."], "caution": "Some of these results are doubtful; see the notes after them.", "structure": {"cell": {"a": 11.785, "b": 5.594, "c": 6.901}, "sites": [["Cr", "4c", 0.1541, 0.25, 0.4651], ["Ta", "4c", 0.4418, 0.25, 0.6578], ["O", "4a", 0, 0, 0], ["O", "4c", 0.0753, 0.25, 0.6733], ["O", "4c", 0.2943, 0.25, 0.5292], ["O", "8d", 0.1256, -0.0009, 0.3458]], "relaxed_in": "r²SCAN+U (U = 1 eV on Cr)", "starting_structure": "a guess, made by putting other elements into another crystal's structure, and relaxing or resizing it with learned potentials"}, "values": {"sites": {"Cr": {"Vzz_1e21_V_per_m2": -5.47, "asymmetry": 0.03, "isotope": "53Cr", "quadrupole_coupling_size_MHz": 19.9, "highest_NQR_line_MHz": 9.93}, "Ta": {"Vzz_1e21_V_per_m2": -4.24, "asymmetry": 0.74, "isotope": "181Ta", "quadrupole_coupling_size_MHz": 325, "highest_NQR_line_MHz": 65.6}, "O1": {"Vzz_1e21_V_per_m2": 2.02, "asymmetry": 0.15, "Vzz_axis": "towards a neighbouring Ta", "isotope": "17O", "quadrupole_coupling_size_MHz": 1.25, "highest_NQR_line_MHz": 0.373}, "O2": {"Vzz_1e21_V_per_m2": 5.06, "asymmetry": 0.26, "Vzz_axis": "towards a neighbouring Cr", "isotope": "17O", "quadrupole_coupling_size_MHz": 3.13, "highest_NQR_line_MHz": 0.927}, "O3": {"Vzz_1e21_V_per_m2": 5.16, "asymmetry": 0.32, "Vzz_axis": "towards a neighbouring Cr", "isotope": "17O", "quadrupole_coupling_size_MHz": 3.19, "highest_NQR_line_MHz": 0.939}, "O4": {"Vzz_1e21_V_per_m2": -4.39, "asymmetry": 0.96, "Vzz_axis": "at 89° to its shortest bond (to Cr)", "isotope": "17O", "quadrupole_coupling_size_MHz": 2.71, "highest_NQR_line_MHz": 0.723}}}, "ground_state": {"method": "r²SCAN+U", "program": "dft", "energy_above_hull_meV_per_atom": 74, "magnetic_order": "ferromagnetic"}, "notes_on_the_results": {"notes": ["By Löwdin's projections, O2's p orbital along the axis of Vzz holds 1.53 electrons, and the two across it 1.66 each on average; O3's p orbital along the axis of Vzz holds 1.52 electrons, and the two across it 1.66 each on average; O4's p orbital along the axis of Vzz holds 1.69 electrons, and the two across it 1.56 each on average. These counts move charge from anions to cations, so they compare only between sites with like neighbours, and to about 0.03 electron. In our tests an imbalance of under 0.2 electron followed the gradient poorly.", "At Cr and Ta, a coarser mesh of k-points may change the gradient by up to a quarter, or by 0.04 × 10²¹ V/m² where it is small.", "Where the asymmetry is near 1, Vzz's sign and axis say little.", "The remaining notes are on the crystal's structure and ground state.", "The electrons with a U may settle in several states, and this is the lowest that a search found in this cell.", "The ground state's Fermi level lies about 0.8 eV above a gap of about 1.0 eV, with 4 electrons between them for every 28 atoms.", "The crystal comes out as a metal with its U, which suits insulators: a U favours moments, and an order of charges or orbitals that would open a gap can be missed."]}, "run_times": {"this_property": ["r²SCAN+U single point with electric field gradients, 2 runs (28 atoms, spin-polarised): 48 s (120 k-points) and 83 s (252 k-points) on 16 vCPUs (AMD EPYC).", "r²SCAN+U single point (28 atoms, 256 k-points, spin-polarised): 1.8 min on 16 vCPUs (AMD EPYC).", "Together these used 63 vCPU-minutes."]}}